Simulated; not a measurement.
{"formula": "Ti5RhPd4", "space_group": "P4/mmm", "property": "electric field gradients and quadrupole couplings", "method": {"name": "r²SCAN", "program": "our DFT code", "known_error": "In our tests on 74 crystals, none a known magnet or with a U, 83 quadrupole couplings lay typically 10% from the measured ones, but small ones can be far off, and in four salts with nearly degenerate d orbitals Fe's Mössbauer splittings were mostly 1.6 to 3 times too large."}, "notes": ["The gradients are for atoms at rest. Vzz is the tensor's principal value of largest size. A coupling is the size of eQVzz/h, for the isotope's tabulated quadrupole moment Q (Stone, IAEA, INDC(NDS)-0833, 2021). A site's number counts its element's sites in the structure's order.", "The gradients are those of the magnetic state, whose order, uneven filling of the orbitals or slight distortion can give a site a gradient or an asymmetry that the structure's symmetry forbids. Where it makes a site's atoms differ, the largest is given. An NQR line leaves out the hyperfine field of that order, which would split it.", "The remaining notes are on the crystal's structure and ground state.", "r²SCAN can give a metal moments that are too large, or that the real one lacks, and can choose the wrong order."], "caution": "Some of these results are doubtful; see the notes after them.", "structure": {"cell": {"a": 2.853, "c": 18.827}, "sites": [["Ti", "1a", 0, 0, 0], ["Ti", "2g", 0, 0, 0.2026], ["Ti", "2g", 0, 0, 0.4066], ["Rh", "1d", 0.5, 0.5, 0.5], ["Pd", "2h", 0.5, 0.5, 0.1017], ["Pd", "2h", 0.5, 0.5, 0.3044]], "relaxed_in": "r²SCAN", "starting_structure": "a calculated one from the Alexandria database"}, "values": {"sites": {"Ti1": {"Vzz_1e21_V_per_m2": 0.36, "asymmetry": 0.0, "Vzz_axis": "along c", "isotope": "49Ti", "quadrupole_coupling_size_MHz": 2.17, "highest_NQR_line_MHz": 0.465}, "Ti2": {"Vzz_1e21_V_per_m2": 0.55, "asymmetry": 0.0, "Vzz_axis": "along c", "isotope": "49Ti", "quadrupole_coupling_size_MHz": 3.27, "highest_NQR_line_MHz": 0.7}, "Ti3": {"Vzz_1e21_V_per_m2": -0.06, "asymmetry": 0.0, "Vzz_axis": "along c", "isotope": "49Ti", "quadrupole_coupling_size_MHz": 0.374, "highest_NQR_line_MHz": 0.08}, "Rh": {"Vzz_1e21_V_per_m2": 6.23, "asymmetry": 0.0}, "Pd1": {"Vzz_1e21_V_per_m2": -0.44, "asymmetry": 0.0, "isotope": "105Pd", "quadrupole_coupling_size_MHz": 7.06, "highest_NQR_line_MHz": 2.12}, "Pd2": {"Vzz_1e21_V_per_m2": 0.35, "asymmetry": 0.0, "isotope": "105Pd", "quadrupole_coupling_size_MHz": 5.51, "highest_NQR_line_MHz": 1.65}}}, "ground_state": {"method": "r²SCAN", "program": "our DFT code", "energy_above_hull_meV_per_atom": 28, "magnetic_order": "antiferromagnetic", "kind_of_order_is_decided_in_this_method": false}, "notes_on_the_results": {"notes": ["At Ti1, a coarser mesh of k-points changes the gradient by 19%.", "At Ti2, a coarser mesh of k-points changes the gradient by 8%.", "At Ti3, a coarser mesh of k-points changes the gradient by 42%.", "The gradient at Pd1 and Pd2 is what is left of large parts that cancel. In our repeats of gradients over 0.3 × 10²¹ V/m² that passed our other checks, our DFT code's and VASP's sizes differed by over a quarter at 3 of 36 sites of Pd and 12 of 55 of Pt.", "At Rh, Pd1 and Pd2, a coarser mesh of k-points may change the gradient by up to a quarter, or by 0.04 × 10²¹ V/m² where it is small.", "The remaining notes are on the crystal's structure and ground state.", "The magnetic order is undecided, since the lowest states are too close to rank with confidence."]}, "run_times": {"this_property": ["Our DFT code, r²SCAN single point with electric field gradients, 2 runs (20 atoms, spin-polarised): 42 s (648 k-points) and 44 s (288 k-points) on 16 vCPUs (AMD EPYC)."]}}